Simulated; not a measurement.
{"formula": "YbGa2", "space_group": "P6_3/mmc", "property": "plasma frequency and Fermi velocity", "method": {"name": "r²SCAN", "program": "Our DFT code and BoltzTraP2 26.3.1", "known_error": "In our tests on 28 metals, its plasma frequencies missed the measured ones by 13% in the median and were mostly too high, most of all in the magnets Fe and FeSn, at 1.7 and 2.6 times the measured."}, "notes": ["BoltzTraP2 interpolated the bands from 135 irreducible k-points. The sums over the Fermi surface are at 300 K, without spin–orbit coupling. The plasma frequency is Drude's, unscreened. All electrons are taken to have one mean free path λ, which isn't calculated. Correlations that make electrons heavier are left out.", "The remaining notes are on the crystal's structure and ground state.", "r²SCAN binds trivalent Yb too weakly, by about 0.6 eV for each Yb atom beyond its usual error, and divalent YbCl₂ by 0.4, in our tests against measurement. It also puts Yb's filled 4f levels too high, which narrows the gap of a compound of divalent Yb or closes it."], "caution": "The crystal's structure or ground state is in some doubt; see the notes after the results.", "values": {"plasma_frequency_eV": 2.34, "rms_fermi_velocity_1e5_m_per_s": 4.0, "resistivity_times_mean_free_path_1e-16_ohm_m2": 38.7, "lowest_plasma_frequency_eV": 1.53, "highest_plasma_frequency_eV": 2.65, "resistivity_times_mean_free_path_along_best_axis_1e-16_ohm_m2": 31.1, "resistivity_times_mean_free_path_along_worst_axis_1e-16_ohm_m2": 76.1}, "structure": {"cell": {"a": 4.41, "c": 7.156}, "sites": [["Yb", "2b", 0, 0, 0.25], ["Ga", "4f", "1/3", "2/3", 0.0401]], "relaxed_in": "r²SCAN", "starting_structure": "a measured one from the Crystallography Open Database"}, "ground_state": {"method": "r²SCAN", "program": "our DFT code", "energy_above_hull_meV_per_atom": 0, "magnetic_order": "none"}, "notes_on_the_results": {"notes": ["The plasma frequency is 2.65 eV in the ab plane and 1.53 along c, with a root mean square of 2.34. On their own k-mesh, these sums have 0.26 states per eV and atom at the Fermi level.", "The resistivity times λ is 31.1 × 10⁻¹⁶ Ω m² in the ab plane and 76.1 along c, with a harmonic mean of 38.7.", "The remaining notes are on the crystal's structure and ground state.", "Only estimates put some other structures of this formula higher, so one may still be lower. They rest partly on a stored DFT result in VASP's r²SCAN, shifted by a fit to the scale of our DFT code's r²SCAN, and partly on a structure that a learned potential relaxed, and DFT didn't.", "Spin–orbit coupling takes the ground state's density of states at the Fermi level from 0.29 to 1.92 per eV per atom. So large a change may come from a sharp peak, and is then unreliable."]}, "run_times": {"this_property": ["Our DFT code, r²SCAN single point with band energies, 2 runs (6 atoms, 486 k-points): 17 s (bands at 64 k-points) and 22 s (bands at 135 k-points) on 4 vCPUs (AMD EPYC).", "Our DFT code, r²SCAN single point with band energies (6 atoms, 486 k-points, bands at 320 k-points): 12 s on 16 vCPUs (AMD EPYC).", "BoltzTraP2, band interpolation and Boltzmann transport, 2 runs (6 atoms, 16 bands): 13 s (64 irreducible k-points) and 13 s (135 irreducible k-points) on 4 vCPUs (AMD EPYC).", "Together these used 7.5 vCPU-minutes."]}}